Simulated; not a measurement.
{"what": "Decomposition of CH3CH2OH in the gas", "formula": "C2H6O", "about": "The first step by which one uncharged molecule falls into two, in the gas, which competes with atomic layer deposition. Routes of several steps, chains of radicals, reactions between molecules and those on surfaces weren't searched, and any of them can be far faster. The molecule is a precursor, a co-reactant or a possible by-product of a cycle that deposits a conductor, and may never have been made. Formulas show which atoms are joined, and no multiple bonds.", "method": {"program": "The DFT code, in Gaussian basis sets, with all electrons and scalar relativity (X2C), but for the values that are marked as in plane waves.", "search": "The learned potential OrbMol-v2 searched each species' shapes, conformers and spins. It also ranked the breaking of every bond outside a ring, and the usual eliminations, in which an atom or group moves through a ring of up to six to another that then leaves. It sought the saddles of up to six with low products. DFT followed the loss of each ligand from a metal, and what the potential found likeliest of the rest. Retro-ene steps, those that break two bonds of a ring, and most within one alkyl group weren't searched.", "structures": "The lowest few forms of each low spin, and the saddles, were relaxed in PBE0-D3(BJ), which also gave the harmonic vibrations. That used x2c-TZVPPall on C and H, and the energies' basis on other atoms.", "energies": "Single points on those structures, each with a search for lower electronic states, in x2c-TZVPPall (quadruple zeta from K on) with added diffuse functions, and with no counterpoise correction. Open shells are unrestricted, and so is a singlet where that lowers it. Each species has the spin that is lowest in ωB97M-V, which is the main method, and a saddle has the molecule's. ωB97M(2) is a double hybrid, which can fail badly for a partly filled d shell.", "CCSD(T)": "On restricted Hartree–Fock orbitals, in x2c-TZVPPall, plus MP2's change on going to x2c-QZVPPall with added diffuse functions. Hf to Hg instead have cc-pwCVTZ-PP and cc-pwCVQZ-PP, with core potentials. The valence is correlated, with any shells just under it. It isn't extrapolated to a complete basis.", "plane_waves": "Four functionals that are used on metals' surfaces are shown for comparison, and enter no rate. They are PAW single points on the same structures and spins, with 10 Å or more between periodic images, and cutoffs centred on 510 or 570 eV. RPBE has no dispersion, and optB88-vdW is close kin to rev-vdW-DF2, so their agreement shows little.", "thermal_terms": "An ideal gas of rigid rotors with unscaled harmonic vibrations, in one conformer. The entropy of modes under about 100 cm⁻¹ is damped by Grimme's formula. All the methods share these terms, and the spin–orbit shift.", "charges_and_bond_orders": "Intrinsic charges come from the DFT code's own form of intrinsic atomic orbitals, and bond orders are Wiberg–Mayer indices in similar orbitals.", "rates": "A channel with a saddle has transition-state theory's rate, with no tunnelling. One without is a rough ceiling, as no path was calculated: the equilibrium constant, times the rate at which its products would rejoin at every collision of hard spheres 5 Å across. That ceiling and kT/h cap every channel. A barrier to rejoining, a change of spin or the need to line up can make the real rate lower by powers of ten. Each is then slowed to 100 Pa of N2 by Lindemann and Hinshelwood's formula, with strong collisions and harmonic states. They're forward rates alone, and an error of 10 kJ/mol changes one 8-fold at 300 °C. The shared entropies' error can be tenfold too, and isn't in the spread."}, "check_against_measurements": "A check on 9 measured activation energies (of β-hydride elimination from alkyls of B, Al and Ga, and of the decay of SiH4, Si2H6 and GeH4) missed its marks, as only 5 gave a saddle in PBE0. With ωB97M-V added for such saddles, 9 of the same cases give one, and ωB97M-V is off by a mean of 10 kJ/mol (6.3%), and most on Si2H6, whose saddle lies under its products. Its changes between like molecules are 83% off, and too few are clear for a verdict. On 36 measured main-group bond enthalpies (nearly all to H, halogens or alkyls, and none of them to Ga or In), ωB97M-V is off by a mean of 10 kJ/mol (3.1%), and passes the marks that were set beforehand. Those had too few cases like this molecule's fastest channel to check it. Against 5 measured rates of silanes' and aluminium alkyls' eliminations at high pressure, the rates were off by a mean factor of 18.1 in ωB97M-V, 19.8 in PBE0-D3(BJ) and 86.0 in r²SCAN-D4. As free-energy barriers, in ωB97M-V, 8 differences between them of over 0.2 eV (0.68 on average) were 29% off, and 100% had the right sign. So ωB97M-V missed our pass mark (tenfold, with differences under 50% off and 85% right in sign). No transition metal's rate was checked, nor the slowing at low pressure.", "searched": {"starts_of_the_molecule": 24, "channels_ranked_by_the_learned_potential": 7, "saddles_sought": 2, "saddles_that_it_found": 2}, "channels": [{"reaction": "CH3CH2OH → C2H4 + H2O", "how": "H moves from C to O through a ring of 4 atoms, and the bond between that O and C breaks", "products_less_the_molecule": {"enthalpy_at_298_K_kJ_per_mol": {"ωB97M-V": 51.9, "PBE0-D3(BJ)": 64.4, "r²SCAN-D4": 58.4, "ωB97M(2)": 52.5, "CCSD(T)": 45.1}, "agreement": "They agree on its sign, and span 19 kJ/mol, or 37% of ωB97M-V's.", "the_same_in_plane_waves": {"rev-vdW-DF2": 53.1, "r²SCAN+rVV10": 61.4, "optB88-vdW": 50.9, "RPBE": 34.2}, "PBE0-D3(BJ)_entropy_at_298_K_and_1_bar_J_per_mol_K": 137}, "saddle": {"notes": "It's the lowest of 16 tries with the learned potential, refined in PBE0-D3(BJ). It was followed downhill to both sides in PBE0-D3(BJ).", "over_the_molecule": {"enthalpy_at_298_K_kJ_per_mol": {"ωB97M-V": 268.1, "PBE0-D3(BJ)": 265.5, "r²SCAN-D4": 252.1, "ωB97M(2)": 272.6, "CCSD(T)": 274.5}, "agreement": "They agree on its sign, and span 22 kJ/mol, or 8% of ωB97M-V's.", "the_same_in_plane_waves": {"rev-vdW-DF2": 235.4, "r²SCAN+rVV10": 253.1, "optB88-vdW": 239.5, "RPBE": 235.8}, "PBE0-D3(BJ)_entropy_at_298_K_and_1_bar_J_per_mol_K": 3}, "in_PBE0-D3(BJ)": {"imaginary_wavenumber_cm⁻¹": 1952, "breaking": [{"bond": "C–H", "length_Å": 1.436, "PBE0_order": 0.39}, {"bond": "C–O", "length_Å": 1.833, "PBE0_order": 0.52}], "forming": [{"bond": "O–H", "length_Å": 1.237, "PBE0_order": 0.4}], "atoms_Å": "C 0.000 0.000 0.000; H -0.764 -0.162 -0.751; H 0.921 0.453 -0.345; H -0.531 0.701 1.135; C 0.057 -0.883 1.101; H -0.677 -1.674 1.214; H 0.988 -1.062 1.623; O -0.606 0.324 2.311; H -1.509 0.116 2.582"}}, "forward_rate_at_300_°C": {"log10_per_s_in_100_Pa_of_N2": {"ωB97M-V": -11.2, "PBE0-D3(BJ)": -10.9, "r²SCAN-D4": -9.7, "ωB97M(2)": -11.6, "CCSD(T)": -11.8}, "in_ωB97M-V": {"at_high_pressure": {"log10_per_s": -11.2, "Arrhenius_energy_kJ_per_mol": 274, "log10_of_the_prefactor_per_s": 13.8}, "log10_of_the_share_of_10_Pa_of_this_reactant_that_this_step_alone_would_split_at_equilibrium": 0.0}}}, {"reaction": "CH3CH2OH → CH2OH + CH3", "how": "a covalent bond breaks", "products_less_the_molecule": {"enthalpy_at_298_K_kJ_per_mol": {"ωB97M-V": 363.2, "PBE0-D3(BJ)": 353.0, "r²SCAN-D4": 329.2, "ωB97M(2)": 368.2, "CCSD(T)": 361.1}, "agreement": "They agree on its sign, and span 39 kJ/mol, or 11% of ωB97M-V's.", "the_same_in_plane_waves": {"rev-vdW-DF2": 353.3, "r²SCAN+rVV10": 330.5, "optB88-vdW": 345.8, "RPBE": 323.4}, "PBE0-D3(BJ)_entropy_at_298_K_and_1_bar_J_per_mol_K": 165}, "ceiling_on_the_forward_rate_at_300_°C": {"log10_per_s_in_100_Pa_of_N2": {"ωB97M-V": -14.8, "PBE0-D3(BJ)": -13.9, "r²SCAN-D4": -12.1, "ωB97M(2)": -15.2, "CCSD(T)": -14.6}, "in_ωB97M-V": {"at_high_pressure": {"log10_per_s": -14.3, "Arrhenius_energy_kJ_per_mol": 365, "log10_of_the_prefactor_per_s": 18.9}, "log10_of_the_share_of_10_Pa_of_this_reactant_that_this_step_alone_would_split_at_equilibrium": -10.2}}}, {"reaction": "CH3CH2OH → CH3CHOH + H", "how": "a covalent bond breaks", "products_less_the_molecule": {"enthalpy_at_298_K_kJ_per_mol": {"ωB97M-V": 392.1, "PBE0-D3(BJ)": 375.9, "r²SCAN-D4": 370.7, "ωB97M(2)": 396.0, "CCSD(T)": 396.3}, "agreement": "They agree on its sign, and span 26 kJ/mol, or 7% of ωB97M-V's.", "the_same_in_plane_waves": {"rev-vdW-DF2": 384.6, "r²SCAN+rVV10": 370.5, "optB88-vdW": 382.0, "RPBE": 362.5}, "PBE0-D3(BJ)_entropy_at_298_K_and_1_bar_J_per_mol_K": 126}, "ceiling_on_the_forward_rate_at_300_°C": {"log10_per_s_in_100_Pa_of_N2": {"ωB97M-V": -18.4, "PBE0-D3(BJ)": -17.0, "r²SCAN-D4": -16.5, "ωB97M(2)": -18.8, "CCSD(T)": -18.8}, "in_ωB97M-V": {"at_high_pressure": {"log10_per_s": -18.4, "Arrhenius_energy_kJ_per_mol": 395, "log10_of_the_prefactor_per_s": 17.6}, "log10_of_the_share_of_10_Pa_of_this_reactant_that_this_step_alone_would_split_at_equilibrium": -12.5}}}], "these_channels_together": {"conditions": "10 Pa of the vapour in 100 Pa of N2. In ωB97M-V at 300 °C the fastest is CH3CH2OH → C2H4 + H2O, which has the rate of its saddle. It's for single molecules, with no oligomer counted.", "fastest_of_them_at_300_°C": "the same in every method", "log10_of_the_forward_rate_per_s": {"100 °C": {"ωB97M-V": -24.5, "PBE0-D3(BJ)": -24.1, "r²SCAN-D4": -22.3, "ωB97M(2)": -25.1, "CCSD(T)": -25.4}, "200 °C": {"ωB97M-V": -16.4, "PBE0-D3(BJ)": -16.2, "r²SCAN-D4": -14.7, "ωB97M(2)": -16.9, "CCSD(T)": -17.1}, "300 °C": {"ωB97M-V": -11.2, "PBE0-D3(BJ)": -10.9, "r²SCAN-D4": -9.7, "ωB97M(2)": -11.6, "CCSD(T)": -11.8}, "400 °C": {"ωB97M-V": -7.5, "PBE0-D3(BJ)": -7.2, "r²SCAN-D4": -6.2, "ωB97M(2)": -7.8, "CCSD(T)": -7.9}}, "spread_across_methods_in_powers_of_ten": {"100 °C": 3.1, "200 °C": 2.5, "300 °C": 2.0, "400 °C": 1.7}, "°C_at_which_the_forward_rate_reaches_0.01_per_s": {"ωB97M-V": 630, "PBE0-D3(BJ)": 620, "r²SCAN-D4": 575, "ωB97M(2)": 645, "CCSD(T)": 650}, "°C_at_which_CH3CH2OH → C2H4 + H2O_alone_would_split_1%_of_10_Pa_of_its_reactant_at_equilibrium": {"ωB97M-V": "under 25", "PBE0-D3(BJ)": "under 25", "r²SCAN-D4": "under 25", "ωB97M(2)": "under 25", "CCSD(T)": "under 25"}}, "species": [{"species": "CH3CH2OH", "spin_in_ωB97M-V": "singlet", "in_PBE0-D3(BJ)": {"bond_lengths_Å": {"C–H": [1.09, 1.1], "C–C": [1.51], "C–O": [1.42], "O–H": [0.96]}, "dipole_moment_D": 1.55, "highest_filled_level_eV": -7.84, "orbital_gap_eV": 7.65, "zero_point_energy_kJ_per_mol": 210.4, "entropy_at_298_K_J_per_mol_K": 270, "atoms_Å": "C 0.000 0.000 0.000; H 0.129 -0.577 -0.917; H 0.797 0.743 0.057; H -0.954 0.527 -0.053; C 0.036 -0.907 1.203; H -0.761 -1.658 1.131; H 0.993 -1.442 1.242; O -0.136 -0.110 2.362; H -0.115 -0.677 3.133"}}, {"species": "CH2OH", "spin_in_ωB97M-V": "doublet", "in_PBE0-D3(BJ)": {"bond_lengths_Å": {"C–H": [1.08], "C–O": [1.36], "O–H": [0.96]}, "atoms_Å": "C 0.000 0.000 0.000; H 0.155 -1.022 0.310; H -0.991 0.434 -0.039; O 1.067 0.809 0.220; H 0.842 1.711 -0.013"}}, {"species": "CH3", "spin_in_ωB97M-V": "doublet", "in_PBE0-D3(BJ)": {"bond_lengths_Å": {"C–H": [1.08]}, "atoms_Å": "C 0.000 0.000 0.000; H 0.208 0.568 0.894; H -0.318 -1.029 0.076; H 0.110 0.460 -0.970"}}, {"species": "CH3CHOH", "spin_in_ωB97M-V": "doublet", "in_PBE0-D3(BJ)": {"bond_lengths_Å": {"C–H": [1.09, 1.1], "C–C": [1.47], "C–O": [1.37], "O–H": [0.96]}, "atoms_Å": "C 0.000 0.000 0.000; H -0.236 0.514 -0.944; H 0.138 0.775 0.759; H -0.866 -0.601 0.277; C 1.200 -0.850 -0.108; H 1.144 -1.857 -0.511; O 2.364 -0.166 -0.320; H 3.085 -0.787 -0.428"}}, {"species": "H", "spin_in_ωB97M-V": "doublet"}, {"species": "C2H4", "spin_in_ωB97M-V": "singlet", "in_PBE0-D3(BJ)": {"bond_lengths_Å": {"C–H": [1.08], "C–C": [1.32]}, "atoms_Å": "C 0.000 0.000 0.000; H 0.339 -0.491 0.905; H 0.673 0.726 -0.442; C -1.177 -0.274 -0.539; H -1.516 0.216 -1.444; H -1.849 -1.000 -0.097"}}, {"species": "H2O", "spin_in_ωB97M-V": "singlet", "in_PBE0-D3(BJ)": {"bond_lengths_Å": {"O–H": [0.96]}, "atoms_Å": "O 0.000 0.000 0.000; H 0.387 0.225 -0.847; H -0.106 -0.952 -0.023"}}], "relaxed_again_in_plane_waves": {"method": "From the same search, relaxed in rev-vdW-DF2 with the spin held, and with vibrations by finite differences. Its entropy is harmonic, at 1 bar, with softer modes raised to 50 cm⁻¹.", "species": [{"species": "CH3CH2OH", "in_rev-vdW-DF2": {"spin": "singlet", "entropy_at_298_K_J_per_mol_K": 271, "wavenumbers_cm⁻¹_(imaginary_as_negative)": "231 280 408 796 873 1005 1066 1138 1230 1254 1355 1398 1433 1450 1473 2885 2910 2954 3025 3026 3698"}}]}, "run_times": ["search over shapes, conformers and spins, with the learned potential OrbMol-v2, 6 runs (3 to 9 atoms): 13 to 28 s each on 4 vCPUs (AMD EPYC).", "rev-vdW-DF2 relaxations and vibrations in plane waves, in the DFT code (9 atoms): 549 s on 8 vCPUs (AMD EPYC).", "single points in four functionals in plane waves, in the DFT code, 9 runs (1 to 9 atoms): 37 to 111 s each on 8 vCPUs (AMD EPYC).", "PBE0-D3(BJ) relaxations and vibrations, in the DFT code, 7 runs (1 to 9 atoms): 3 to 34 s each on 4 vCPUs (AMD EPYC).", "single points in four functionals, with PBE0's charges and bond orders, in the DFT code, 8 runs (1 to 9 atoms): 4 to 31 s each on 4 vCPUs (AMD EPYC).", "survey of the ways to fall apart, with the learned potential OrbMol-v2 (9 atoms): 29 s on 4 vCPUs (AMD EPYC).", "CCSD(T) in a triple-zeta basis, and MP2 in a quadruple-zeta one, in the DFT code, 3 runs (8 to 9 atoms): 9 to 13 s each on 8 vCPUs (AMD EPYC).", "CCSD(T) in a triple-zeta basis, and MP2 in a quadruple-zeta one, in the DFT code, 5 runs (1 to 6 atoms): 2 to 8 s each on 4 vCPUs (AMD EPYC).", "search for a saddle point, with the learned potential OrbMol-v2, 2 runs (9 atoms): 46 to 81 s each on 4 vCPUs (AMD EPYC).", "PBE0-D3(BJ) saddle search and vibrations, in the DFT code (9 atoms): 39 s on 4 vCPUs (AMD EPYC)."]}